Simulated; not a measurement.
{"formula": "Mg4CdSe5", "space_group": "P3m1", "property": "infrared spectrum", "method": {"name": "r²SCAN+rVV10, from the harmonic vibrations at Γ and the Born charges, with the response to a field in r²SCAN", "program": "dft", "known_error": "In our tests of r²SCAN on 200 measured infrared and Raman lines of 41 crystals, half of the frequencies were within 1.6% and nine in ten within 7%, soft ones worst, but no intensity was compared with a measurement."}, "notes": ["By symmetry, the optical modes are 19A1 + 19E, seen in both Raman and infrared spectra.", "Only a few kinds of bond are examined in naming a mode's motion, so it may also stretch others.", "The lines are at their harmonic, transverse frequencies. Stability away from Γ wasn't calculated. Intensities are areas, averaged over directions and for a mole of the formula as it's written. A relative one has the largest as 100. Brackets give the direction of the field that is absorbed. Only the main shares of the kinetic energy are given.", "The remaining notes are on the crystal's structure and ground state.", "The gap in r²SCAN+rVV10 is typically 20 to 30% too narrow, by our tests."], "caution": "Some of these results are doubtful; see the notes after them.", "structure": {"cell": {"a": 4.232, "c": 34.205}, "sites": [["Mg", "1a", 0, 0, 0], ["Mg", "1a", 0, 0, 0.1974], ["Mg", "1a", 0, 0, 0.395], ["Mg", "1a", 0, 0, 0.5926], ["Mg", "1a", 0, 0, 0.7964], ["Mg", "1b", "1/3", "2/3", 0.0986], ["Mg", "1b", "1/3", "2/3", 0.2962], ["Mg", "1b", "1/3", "2/3", 0.4938], ["Cd", "1b", "1/3", "2/3", 0.6932], ["Cd", "1b", "1/3", "2/3", 0.8968], ["Se", "1a", 0, 0, 0.1222], ["Se", "1a", 0, 0, 0.3198], ["Se", "1a", 0, 0, 0.5174], ["Se", "1a", 0, 0, 0.7212], ["Se", "1a", 0, 0, 0.9248], ["Se", "1b", "1/3", "2/3", 0.0234], ["Se", "1b", "1/3", "2/3", 0.221], ["Se", "1b", "1/3", "2/3", 0.4186], ["Se", "1b", "1/3", "2/3", 0.6158], ["Se", "1b", "1/3", "2/3", 0.8194]], "relaxed_in": "r²SCAN+rVV10", "starting_structure": "a calculated one from the Alexandria database"}, "values": {"infrared_active_lines": 38, "strongest_line_cm-1": 275, "its_intensity_km_per_mol": 885, "total_intensity_km_per_mol": 2611, "highest_polar_longitudinal_frequency_cm-1": 338, "lines": [{"frequency_cm-1": 18, "symmetry": "E (⊥ c)", "relative_intensity": 0, "raman_active": true, "kinetic_energy": "Se 64%, Cd 21%, Mg 15%"}, {"frequency_cm-1": 18, "symmetry": "E (⊥ c)", "relative_intensity": 0, "raman_active": true, "kinetic_energy": "Se 63%, Cd 23%"}, {"frequency_cm-1": 30, "symmetry": "E (⊥ c)", "relative_intensity": 0, "raman_active": true, "kinetic_energy": "Se 55%, Cd 34%"}, {"frequency_cm-1": 36, "symmetry": "E (⊥ c)", "relative_intensity": 0, "raman_active": true, "kinetic_energy": "Se 75%, Mg 22%"}, {"frequency_cm-1": 42, "symmetry": "E (⊥ c)", "relative_intensity": 0, "raman_active": true, "kinetic_energy": "Se 65%, Cd 18%, Mg 17%"}, {"frequency_cm-1": 44, "symmetry": "A1 (∥ c)", "relative_intensity": 0, "raman_active": true, "kinetic_energy": "Se 65%, Cd 19%, Mg 15%"}, {"frequency_cm-1": 44, "symmetry": "E (⊥ c)", "relative_intensity": 0, "raman_active": true, "kinetic_energy": "Se 74%, Mg 22%"}, {"frequency_cm-1": 45, "symmetry": "A1 (∥ c)", "relative_intensity": 0, "raman_active": true, "kinetic_energy": "Se 66%, Cd 18%, Mg 16%"}, {"frequency_cm-1": 51, "symmetry": "E (⊥ c)", "relative_intensity": 0, "raman_active": true, "kinetic_energy": "Se 76%, Mg 23%"}, {"frequency_cm-1": 56, "symmetry": "E (⊥ c)", "relative_intensity": 0, "raman_active": true, "kinetic_energy": "Se 77%, Mg 23%"}, {"frequency_cm-1": 59, "symmetry": "E (⊥ c)", "relative_intensity": 0, "raman_active": true, "kinetic_energy": "Se 77%, Mg 23%"}, {"frequency_cm-1": 80, "symmetry": "A1 (∥ c)", "relative_intensity": 0, "raman_active": true, "kinetic_energy": "Se 58%, Cd 31%"}, {"frequency_cm-1": 93, "symmetry": "A1 (∥ c)", "relative_intensity": 0, "raman_active": true, "kinetic_energy": "Se 77%, Mg 19%"}, {"frequency_cm-1": 121, "symmetry": "A1 (∥ c)", "relative_intensity": 0, "raman_active": true, "kinetic_energy": "Se 75%"}, {"frequency_cm-1": 132, "symmetry": "A1 (∥ c)", "relative_intensity": 0, "raman_active": true, "kinetic_energy": "Se 81%"}, {"frequency_cm-1": 148, "symmetry": "A1 (∥ c)", "relative_intensity": 2, "raman_active": true, "kinetic_energy": "Se 69%, Cd 22%"}, {"frequency_cm-1": 156, "symmetry": "A1 (∥ c)", "relative_intensity": 0, "raman_active": true, "kinetic_energy": "Se 88%"}, {"frequency_cm-1": 166, "symmetry": "A1 (∥ c)", "relative_intensity": 0, "raman_active": true, "kinetic_energy": "Se 91%"}, {"frequency_cm-1": 175, "symmetry": "E (⊥ c)", "relative_intensity": 0, "raman_active": true, "kinetic_energy": "Se 62%, Cd 38%", "motion": "stretches Cd–Se"}, {"frequency_cm-1": 175, "symmetry": "E (⊥ c)", "relative_intensity": 20, "raman_active": true, "kinetic_energy": "Se 62%, Cd 38%", "motion": "stretches Cd–Se"}, {"frequency_cm-1": 187, "symmetry": "A1 (∥ c)", "relative_intensity": 12, "raman_active": true, "kinetic_energy": "Se 70%, Cd 28%", "motion": "stretches Cd–Se"}, {"frequency_cm-1": 199, "symmetry": "A1 (∥ c)", "relative_intensity": 0, "raman_active": true, "kinetic_energy": "Se 63%, Cd 36%", "motion": "stretches Cd–Se"}, {"frequency_cm-1": 271, "symmetry": "E (⊥ c)", "relative_intensity": 0, "raman_active": true, "kinetic_energy": "Mg 77%, Se 23%", "motion": "stretches Mg–Se"}, {"frequency_cm-1": 272, "symmetry": "E (⊥ c)", "relative_intensity": 0, "raman_active": true, "kinetic_energy": "Mg 77%, Se 23%", "motion": "stretches Mg–Se"}, {"frequency_cm-1": 273, "symmetry": "E (⊥ c)", "relative_intensity": 0, "raman_active": true, "kinetic_energy": "Mg 77%, Se 23%", "motion": "stretches Mg–Se"}, {"frequency_cm-1": 273, "symmetry": "A1 (∥ c)", "relative_intensity": 90, "raman_active": true, "kinetic_energy": "Mg 80%, Se 19%", "motion": "stretches Mg–Se"}, {"frequency_cm-1": 274, "symmetry": "E (⊥ c)", "relative_intensity": 2, "raman_active": true, "kinetic_energy": "Mg 77%, Se 23%", "motion": "stretches Mg–Se"}, {"frequency_cm-1": 275, "symmetry": "E (⊥ c)", "relative_intensity": 7, "raman_active": true, "kinetic_energy": "Mg 77%, Se 23%", "motion": "stretches Mg–Se"}, {"frequency_cm-1": 275, "symmetry": "E (⊥ c)", "relative_intensity": 100, "raman_active": true, "kinetic_energy": "Mg 76%, Se 24%", "motion": "stretches Mg–Se"}, {"frequency_cm-1": 278, "symmetry": "E (⊥ c)", "relative_intensity": 29, "raman_active": true, "kinetic_energy": "Mg 77%, Se 23%", "motion": "stretches Mg–Se"}, {"frequency_cm-1": 279, "symmetry": "E (⊥ c)", "relative_intensity": 27, "raman_active": true, "kinetic_energy": "Mg 77%, Se 23%", "motion": "stretches Mg–Se"}, {"frequency_cm-1": 299, "symmetry": "A1 (∥ c)", "relative_intensity": 0, "raman_active": true, "kinetic_energy": "Mg 94%", "motion": "stretches Mg–Se"}, {"frequency_cm-1": 305, "symmetry": "A1 (∥ c)", "relative_intensity": 0, "raman_active": true, "kinetic_energy": "Mg 90%", "motion": "stretches Mg–Se"}, {"frequency_cm-1": 313, "symmetry": "A1 (∥ c)", "relative_intensity": 0, "raman_active": true, "kinetic_energy": "Mg 85%", "motion": "stretches Mg–Se"}, {"frequency_cm-1": 320, "symmetry": "A1 (∥ c)", "relative_intensity": 0, "raman_active": true, "kinetic_energy": "Mg 82%, Se 18%", "motion": "stretches Mg–Se"}, {"frequency_cm-1": 321, "symmetry": "A1 (∥ c)", "relative_intensity": 2, "raman_active": true, "kinetic_energy": "Mg 80%, Se 20%", "motion": "stretches Mg–Se"}, {"frequency_cm-1": 329, "symmetry": "A1 (∥ c)", "relative_intensity": 0, "raman_active": true, "kinetic_energy": "Mg 79%, Se 21%", "motion": "stretches Mg–Se"}, {"frequency_cm-1": 334, "symmetry": "A1 (∥ c)", "relative_intensity": 0, "raman_active": true, "kinetic_energy": "Mg 78%, Se 22%", "motion": "stretches Mg–Se"}]}, "ground_state": {"method": "r²SCAN+rVV10", "program": "dft", "energy_above_hull_meV_per_atom": 17, "magnetic_order": "none"}, "notes_on_the_results": {"notes": ["The second strongest line, at 273 cm⁻¹, is 90% as strong as the strongest, so a small error could make them change places.", "The Born charges, as means over directions and each element's atoms, are 1.93 for Mg, 2.05 for Cd and −1.95 for Se.", "The lowest vibration at Γ, at 18 cm⁻¹, is too near zero to tell whether the crystal would distort."]}, "run_times": {"this_property": ["r²SCAN+rVV10 finite-difference Γ-point phonons with their ground state (20 atoms, 49 k-points): 8.6 min on 16 vCPUs (AMD EPYC).", "r²SCAN DFPT permittivity and Born charges with their ground state (20 atoms, 49 k-points, further k-points of its own for the field's response): 2.6 min on 16 vCPUs (AMD EPYC).", "Together these used 3.0 vCPU-hours."]}}